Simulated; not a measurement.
{"formula": "RbK2As", "space_group": "Fm-3m", "property": "spin–orbit splittings at the band edges", "method": {"name": "r²SCAN with spin–orbit coupling", "program": "dft", "known_error": "In our tests on 11 semiconductors with no atom heavier than tellurium, r²SCAN's split-off energies were typically 5% under the measured ones (in Carrier and Wei, arXiv:cond-mat/0403409), while its gaps are usually too narrow, and its spin splittings have had only one test against measurement (Sakano et al., arXiv:1205.3005)."}, "notes": ["The bands, and so the gap, were made self-consistent with spin–orbit coupling, with no atom moved.", "The crystal has an inversion, which with time reversal keeps every level twofold, so no band's spins are split.", "The remaining notes are on the crystal's structure and ground state.", "The gap in r²SCAN+rVV10 is typically 20 to 30% too narrow, by our tests."], "values": {"r²SCAN_gap_without_the_coupling_eV": 1.36, "r²SCAN_gap_with_the_coupling_eV": 1.29, "valence_top_at": "X", "conduction_bottom_at": "Γ", "valence_spin_splitting_meV": 0, "valence_spin_splitting_coefficient_α_eV_Å": 0, "conduction_spin_splitting_meV": 0, "conduction_spin_splitting_coefficient_α_eV_Å": 0}, "structure": {"cell": {"a": 8.069}, "sites": [["Rb", "4a", 0, 0, 0], ["K", "8c", 0.25, 0.25, 0.25], ["As", "4b", 0.5, 0.5, 0.5]], "relaxed_in": "r²SCAN+rVV10", "starting_structure": "a calculated one from the Alexandria database"}, "ground_state": {"method": "r²SCAN+rVV10", "program": "dft", "energy_above_hull_meV_per_atom": 0, "magnetic_order": "none"}, "notes_on_the_results": {"notes": ["Without the coupling, neither edge is a threefold level that lies clear of the other bands, so no split-off energy is given.", "The remaining notes are on the crystal's structure and ground state.", "An estimate puts this formula's other structure higher. It rests on a stored DFT result in the DFT code's r²SCAN, shifted by a fit to the scale of the DFT code's r²SCAN+rVV10. Only the shift depends on a structure that a learned potential relaxed."]}, "run_times": {"this_property": ["r²SCAN single point, 2 runs (4 atoms): 3 s (7×7×7 k-mesh) and 4 s (4×4×4 k-mesh) on 4 vCPUs (Intel Xeon).", "r²SCAN single point with band energies, 2 runs (4 atoms, 4×4×4 k-mesh): 4 s (bands at 6 k-points) and 7 s (bands at 33 k-points) on 4 vCPUs (Intel Xeon).", "r²SCAN+SOC single point with band energies (4 atoms, 4×4×4 k-mesh, with a search for the band edges over many further k-points): 4 s on 16 vCPUs (Intel Xeon).", "Together these used 2.3 vCPU-minutes."]}}